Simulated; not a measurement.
{"formula": "HfTiO4", "space_group": "I4_1/a", "property": "doping limits", "method": {"name": "r²SCAN supercells of the charged native defects, at one k-point, corrected for their size, and set against HSE06's band edges", "program": "VASP 6.6.1, with our DFT code for the band edges and the permittivity, and pydefect 0.10.1 for the correction", "known_error": "Where two crystals' limits differed by 0.75 eV or more, the one with the lower value had reached the higher measured carrier density in 26 of 26 p-type pairs, mostly against three oxides, and 36 of 47 n-type ones, and in wide gaps the limits can be too hopeful by 0.7 eV or more."}, "notes": ["The limits are from vacancies of Hf, Ti and O; the vacancy of a whole TiO₄ ion; interstitial Hf, Ti and O; the antisites O on Hf, O on Ti, Hf on O and Ti on O. Net charges are in brackets, with any spin. With its electrons paired, each is taken at its usual charges, or, if it has none, at growing charges of both signs, up to one that is too great for it, and beyond 4 only as far as its ions' full charges lead. Unpaired electrons are tried where one of those states has a level for them. A listed state needn't be the defect's stable one anywhere in the gap, and at a high charge may include carriers that the host traps beside it. No molecular ion was calculated as an interstitial. The supercell has 96 atoms, and its images lie 9.9 Å apart. There, at one mean-value k-point, away from Γ, VASP relaxed 62 defect structures with PBEsol, and then, with r²SCAN, each defect's best at each charge that it held. A relaxation stops, often at its first step in the second functional, once it is predicted to gain under 4 meV more in the first or 8 meV in the second, and that gain is counted. One that runs out of steps may have up to 50 meV left. The size correction (after Kumagai and Oba) uses a static permittivity of 16 to 34 by axis.", "A limit is the Fermi level at which the first of these native defects costs nothing, and says nothing of whether a dopant dissolves or is shallow.", "The remaining notes are on the crystal's structure and ground state.", "In a wide-gap oxide of Ti, V, Nb, Ta, Mo or W, the gap in r²SCAN is typically 0 to 15% below the measured edge of absorption, by our tests."], "caution": "Some of these results are doubtful; see the notes after them.", "values": {"host_band_gap_eV": 4.97, "p_type_limit_above_valence_band_eV": null, "n_type_limit_below_conduction_band_eV": 0.44, "growth_for_these_limits": "the best for each doping", "are_only_lower_bounds": true}, "structure": {"origin_choice": 2, "cell": {"a": 4.944, "c": 10.421}, "sites": [["Hf", "4a", 0, 0.25, 0.125], ["Ti", "4b", 0, 0.25, 0.625], ["O", "16f", 0.1862, 0.0172, 0.2885]], "relaxed_in": "r²SCAN", "starting_structure": "a calculated one from the Alexandria database"}, "ground_state": {"method": "r²SCAN", "program": "our DFT code", "energy_above_hull_meV_per_atom": 19, "magnetic_order": "none"}, "notes_on_the_results": {"notes": ["Aligned by the mean electrostatic potential, HSE06's valence-band top lies 0.67 eV below r²SCAN's, and its conduction-band bottom 0.64 eV above r²SCAN's, whose gap is 3.66 eV with the supercell's settings. These values leave out spin–orbit coupling, which hardly changes the ground state's gap. HSE06 can make a gap this wide too narrow, and both limits too hopeful. In our tests the limits were up to 0.7 eV too hopeful in main-group oxides and nitrides, and the gaps fell shortest in salts, while those of titanates and a tantalate were about right. The chemical potentials are bounded by the crystal's competing phases, calculated in our DFT code with r²SCAN at 0 K, and by O₂ at 1000 K and 1 bar, with free energies from CODATA and the NIST-JANAF tables. Any lower form of its own formula is ignored. These energies put the crystal 19 meV per atom above its competing phases of other formulas, which is within the functional's error, so it is taken as level with them, which narrows the chemical potentials' range or fixes them.", "p-type limit: not settled, since the atoms didn't settle around one form of interstitial Hf (4+), which might pin first. The structures that did settle put it at 1.61 eV or more, counted from the valence-band top into the gap. With the Fermi level at that value, the TiO₄ vacancy (4+) costs nothing. This is with chemical potentials, counted from the elements at 0 K, of −9.21 eV for Hf, −7.78 eV for Ti and −1.10 eV for O, in equilibrium with O₂ gas at 1000 K and 1 bar, solid HfO₂ from the Materials Project and solid TiO₂ from the Materials Project.", "In that growth, with the Fermi level at the valence-band top, the formation energies, in the order in which the donors would pin it, are −6.46 eV for the TiO₄ vacancy (4+), −2.78 eV for the O vacancy (2+), −5.52 eV for interstitial Ti (4+), −7.99 eV for Ti on O (6+), −3.90 eV for interstitial Hf (4+), −4.86 eV for Ti on O (5+, spin 1/2), −2.31 eV for interstitial Ti (3+, spin 1/2), −2.77 eV for Hf on O (5+, spin 1/2), −1.59 eV for Ti on O (4+, spin 1), −0.30 eV for interstitial Hf (3+, spin 1/2), 1.41 eV for Hf on O (4+, spin 1), 2.79 eV for Ti on O (3+, spin 1/2), 4.75 eV for Hf on O (3+, spin 1/2), 1.76 eV for the O vacancy (+, spin 1/2), 6.08 eV for Ti on O (2+), 7.68 eV for O on Ti (2+), 8.24 eV for Hf on O (2+), 6.45 eV for O on Ti (+, spin 1/2) and 9.87 eV for Ti on O (+, spin 1/2). Where a defect costs more at a greater charge, by these energies it never takes that charge with the Fermi level in the gap. For O on Hf (2+), O on Hf (4+), O on Hf (+) and Hf on O (6+) there is only a rough estimate from PBEsol, by which each would pin the Fermi level later. Around the TiO₄ vacancy (4+), its 8 nearest Hf (at first 3.50 to 3.59 Å away) move about 0.1 Å outwards, and its 4 nearest Ti (at first 3.59 Å away) move about 0.05 Å inwards, counted from where the ion's middle was.", "n-type limit: 0.44 eV, counted from the conduction-band bottom into the gap. With the Fermi level there, the Ti vacancy (4−) costs nothing. This is with chemical potentials, counted from the elements at 0 K, of −3.40 eV for Hf, −1.98 eV for Ti and −4.00 eV for O, in equilibrium with solid HfO₂ from the Materials Project, solid TiO₂ from the Materials Project and solid Ti₅O₉.", "In that growth, with the Fermi level at the conduction-band bottom, the formation energies, in the order in which the acceptors would pin it, are −1.74 eV for the Ti vacancy (4−), −1.34 eV for the Hf vacancy (4−), 0.25 eV for interstitial O (2−), 1.97 eV for the Ti vacancy (3−, spin 1/2), 3.53 eV for O on Ti (4−), 4.17 eV for O on Hf (4−), 6.55 eV for O on Ti (3−, spin 1/2), 7.21 eV for O on Hf (3−, spin 1/2), 3.15 eV for interstitial O (−, spin 1/2), 9.09 eV for O on Ti (2−), 9.74 eV for O on Hf (2−), 12.36 eV for O on Ti (−, spin 1/2) and 13.08 eV for O on Hf (−, spin 1/2). For O on Hf (6−) there is only a rough estimate from PBEsol, by which it would pin the Fermi level later. Around the Ti vacancy (4−), its 4 nearest O (at first 1.85 Å away) move about 0.25 Å outwards.", "O on Ti (4+) and O on Ti (3+) are left out, since each doesn't hold that charge here, and takes electrons from the valence band or from distant atoms. O on Ti (6−), Hf on O (2−), Hf on O (−), Ti on O (2−) and Ti on O (−) are left out, since each doesn't hold that charge here, and gives electrons to the conduction band or to distant atoms. Whether a defect holds a charge was tested only in PBEsol or r²SCAN, so a state that is left out might be held with the Fermi level between r²SCAN's band edge and HSE06's. The n-type limit lies beyond r²SCAN's own band edge, so such a state could pin the Fermi level sooner. Ti on Hf wasn't calculated, being neutral at the ions' usual charges. But such an added ion may take another charge, so a limit may be too hopeful. One of the runs for Ti on O (4+, spin 1) gave no usable energy, so a cheaper form may have been missed. A hole or an electron in a wide orbital that is made of a band's own states is taken to move with that band's edge from r²SCAN to HSE06. The formation energies above include that change, which is 0.64 eV for the O vacancy (+, spin 1/2) and 1.33 eV for O on Ti (2+).", "A self-trapped electron in the perfect crystal, which isn't counted here, costs nothing with the Fermi level 0.65 eV below the conduction-band bottom, so by this method it pins the Fermi level there first.", "A separate study of Ti on Hf found a state at a charge of −2 that isn't counted here. In the same growth it would put the n-type limit at 0.59 eV, so the one that is given may be too hopeful."]}, "run_times": {"this_property": ["Our DFT code, r²SCAN single point (12 atoms, 75 k-points): 7 s on 4 vCPUs (Intel Xeon).", "Our DFT code, HSE06 single point with band energies (12 atoms, 4×4×4 k-mesh, bands at 3 k-points): 39 s on 16 vCPUs (AMD EPYC).", "Our DFT code, r²SCAN single point with band energies (12 atoms, 147 k-points, bands at 4 k-points): 9 s on 4 vCPUs (AMD EPYC).", "Our DFT code, r²SCAN DFPT Γ-point phonons, permittivity and Born charges with their ground state (12 atoms, 75 k-points, further k-points of its own for the field's response): 19 s on 16 vCPUs (AMD EPYC).", "pydefect, finite-size charge corrections, 97 runs: 2 to 6 s each on 4 vCPUs, summing to 5.0 min.", "Its runs, timed or not, include those on the perfect crystal, and any on an element, but not those behind its hull of competing phases."]}}